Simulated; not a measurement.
{"material": "LiCu2Ge", "structure_type": "space group Fm-3m", "space_group": "Fm-3m (225)", "method": "Plane-wave PAW DFT, on a perfect, fully ordered crystal. r²SCAN, PBEsol and RPBE each relaxed it at 0 K within its space group, and searched its primitive cell for a lower electronic or magnetic state. Each keeps its own lattice. The main method is r²SCAN, whose lattice and moments any further method takes, with no such search. Spin–orbit coupling is left out unless it's named. The linearised Boltzmann equation was solved with harmonic phonons and their couplings from density-functional perturbation theory. It leaves out thermal expansion, anharmonicity, defects, and scattering by other electrons or by spins. A mean resistivity is that of the mean conductivity. A mean free path is the Fermi surface's ρλ over the resistivity, unless it's weighted by the current.", "lab_check": "This method missed its lab check. At room temperature the main method differed from the measured phonon-limited resistivities of 10 compounds by a factor of 1.6 on average (7 too low). Studies of one compound can differ by 70%. It differed from 16 less certain values, most of which include defects' resistance, by a factor of 1.9 on average (15 too low).", "conventional_cell_by_method": {"r²SCAN": {"a_A": 5.8325}, "PBEsol": {"a_A": 5.8055}, "RPBE": {"a_A": 5.9798}}, "primitive_cell_in_r²SCAN": {"vectors_A": [[0.0, 2.9163, 2.9163], [2.9163, 0.0, 2.9163], [2.9163, 2.9163, 0.0]], "fractional_sites": [["Li", 0.0, 0.0, 0.0], ["Cu", 0.25, 0.25, 0.25], ["Cu", 0.75, 0.75, 0.75], ["Ge", 0.5, 0.5, 0.5]]}, "by_method": {"r²SCAN": {"resistivity_uohm_cm": {"295 K": 7.06, "373 K": 9.08, "673 K": 16.7}, "at_295_K": {"mean_free_path_nm": 13.2, "current_weighted_mean_free_path_nm": 14.7}, "on_the_0_K_Fermi_surface": {"electron_phonon_coupling": 0.375, "transport_coupling": 0.383, "log_mean_phonon_meV": 12.7, "squared_plasma_energy_eV2": 59.4}}, "PBEsol": {"resistivity_uohm_cm": {"295 K": 6.64, "373 K": 8.54, "673 K": 15.7}, "at_295_K": {"mean_free_path_nm": 13.9, "current_weighted_mean_free_path_nm": 15.4}, "on_the_0_K_Fermi_surface": {"electron_phonon_coupling": 0.35, "transport_coupling": 0.356, "log_mean_phonon_meV": 12.8, "squared_plasma_energy_eV2": 58.7}}, "RPBE": {"resistivity_uohm_cm": {"295 K": 8.41, "373 K": 10.8, "673 K": 19.8}, "at_295_K": {"mean_free_path_nm": 11.7, "current_weighted_mean_free_path_nm": 12.8}, "on_the_0_K_Fermi_surface": {"electron_phonon_coupling": 0.399, "transport_coupling": 0.395, "log_mean_phonon_meV": 11.3, "squared_plasma_energy_eV2": 52.3}}}, "mean_resistivity_at_295_K": {"range_across_methods_as_percent_of_their_mean": 24.0, "over_copper's_in_the_same_functional": {"r²SCAN": 4.26, "PBEsol": 4.09, "RPBE": 4.51}}, "convergence_in_r²SCAN_at_295_K": {"meshes": {"electrons": [16, 16, 16], "phonons": [4, 4, 4], "scattering": [16, 16, 16]}, "compared_with": {"electrons": [24, 24, 24], "phonons": [6, 6, 6], "scattering": [24, 24, 24]}, "largest_change_of_the_resistivity_along_an_axis_percent": 0.2}, "run_times": ["r²SCAN relaxation of the crystal, with a search for lower electronic states, in the DFT code (4 atoms): 18 s on 32 vCPUs (AMD EPYC).", "PBEsol relaxation of the crystal, with a search for lower electronic states, in the DFT code (4 atoms): 20 s on 32 vCPUs (Intel Xeon).", "RPBE relaxation of the crystal, with a search for lower electronic states, in the DFT code (4 atoms): 15 s on 32 vCPUs (AMD EPYC).", "r²SCAN phonons and phonon-limited resistivity, in the DFT code, 3 runs (4 atoms): 136 to 585 s each on 32 vCPUs (AMD EPYC, Intel Xeon).", "PBEsol phonons and phonon-limited resistivity, in the DFT code, 2 runs (4 atoms): 147 to 176 s each on 32 vCPUs (AMD EPYC, Intel Xeon).", "RPBE phonons and phonon-limited resistivity, in the DFT code, 2 runs (4 atoms): 208 to 288 s each on 32 vCPUs (AMD EPYC 9755, Intel Xeon)."]}